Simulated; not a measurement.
{"formula": "Ca2Rh3Ir3B4", "space_group": "P2/m", "property": "orbital make-up of the electronic states", "method": {"name": "r²SCAN, with Löwdin's projections of the states", "program": "our DFT code", "known_error": "In our tests on 61 crystals, our DFT code and VASP agreed within 0.05 eV on a centre and 1 point on a share nine times in ten, but another choice of orbitals often changes a share by 10 to 60% of itself, and typically moves a centre by 0.1 eV, or by 0.3 for an early metal's d and 0.7 for a metal's p."}, "notes": ["Our DFT code projects the states on free atoms' orbitals, made orthogonal by Löwdin's method, and our own script averages over energy, so counts and shares are approximate.", "A shell's centre is the mean energy of the middle 80% of its filled states, over all its element's atoms, and its marks are the means around their 10% and 90% points. Its count includes its share of the bonds, so a formally empty shell has one too.", "Energies are from the Fermi level, and states are counted down to −12 eV, or −17 for B 2p. A shell may have gaps between its marks, so its centre is a mean and needn't be a level. Weight in a distant band can pull a mark far out, and the centre too.", "Densities of states are of both spins, and are converged to about 5%, except beside narrow peaks and in dips. Those at the Fermi level are averaged over about 0.1 eV, so beside a steep edge they take in its tail.", "The rest of the states lies in shells that aren't named, such as most elements' outer s, or in no orbital, as between the atoms. Most metals' empty p shells aren't projected on, so their neighbours' counts and shares take in part of that weight.", "The empty d shell of Ca is projected on for the shares, and not for the counts.", "The d shell of Ca is wide enough to take in part of the neighbours' states, so its weight at the Fermi level can be too high.", "These states are calculated without spin–orbit coupling, which would split Ir 5d."], "structure": {"cell": {"a": 5.574, "b": 2.919, "c": 9.686, "beta": 90.13}, "sites": [["Ca", "2m", 0.2505, 0, 0.2502], ["Rh", "1b", 0, 0.5, 0], ["Rh", "1e", 0.5, 0.5, 0], ["Rh", "1f", 0, 0.5, 0.5], ["Ir", "1h", 0.5, 0.5, 0.5], ["Ir", "2n", 0.2491, 0.5, 0.7507], ["B", "2m", 0.2495, 0, 0.9164], ["B", "2m", 0.2508, 0, 0.5842]], "relaxed_in": "r²SCAN", "starting_structure": "a calculated one, made by putting other elements into a structure from the Materials Project or the Crystallography Open Database and relaxing it with the learned potential PET-OMat"}, "values": {"filled_shells": {"Rh 4d": {"electrons_per_atom": 8.3, "centre_eV": -3.27, "lower_mark_eV": -6.2, "upper_mark_eV": -1.4}, "Ir 5d": {"electrons_per_atom": 8.0, "centre_eV": -3.65, "lower_mark_eV": -6.9, "upper_mark_eV": -1.4}, "B 2p": {"electrons_per_atom": 2.5, "centre_eV": -4.84, "lower_mark_eV": -7.5, "upper_mark_eV": -1.6}}, "states_at_the_fermi_level_per_eV_per_atom": 0.17, "mean_states_per_eV_per_atom_in_ranges_from_the_fermi_level": {"−1.5 to 0 eV": 0.39, "−0.3 to 0 eV": 0.17, "0 to 0.3 eV": 0.22, "0 to 1.5 eV": 0.32}, "shares_at_the_fermi_level_percent": {"Rh 4d": 29, "Ir 5d": 23, "B 2p": 20, "Ca 3d": 11, "the rest": 17}, "states_at_the_fermi_level_per_eV_per_atom_of_its_element": {"Ca 3d": 0.11, "Rh 4d": 0.2, "Ir 5d": 0.16, "B 2p": 0.1}}, "ground_state": {"method": "r²SCAN", "program": "our DFT code", "energy_above_hull_meV_per_atom": 11, "magnetic_order": "none"}, "notes_on_the_results": {"notes": ["Within 1.5 eV of the Fermi level the density of states, per eV and atom and averaged over about 0.1 eV, is highest (1.10) at the lower end of that range. Within 1.5 eV of the Fermi level it is lowest (0.16) at −0.10 eV."]}, "run_times": {"this_property": ["Our DFT code, r²SCAN single point with density of states, 2 runs (12 atoms, 336 k-points, 1,848-point k-mesh for the density of states): 36 to 44 s each on 16 vCPUs (AMD EPYC).", "Of these, the runs added for the analysis of the shells (methods run: r²SCAN) used 9.6 vCPU-minutes.", "Of these, the runs added for the analysis of the Fermi level (methods run: r²SCAN) used 12 vCPU-minutes.", "A calculation may also rest on runs that weren't added for it."]}}